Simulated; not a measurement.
{"material": "amorphous Zr₀.₉Mg₀.₁O₁.₉ on monolayer MoS₂", "family": "amorphous insulators on monolayer channels", "design": {"channel": "MoS2", "host": "Zr", "guest": "Mg", "share": 0.1, "nitrogen": 0}, "what": "one periodic stack of amorphous Zr₀.₉Mg₀.₁O₁.₉ and monolayer MoS₂, with two interfaces", "formula": "Mg4Mo12Zr35H8O78S24", "method": "A stack is periodic, with one perfect trigonal prismatic sheet of 12 formula units between the two faces of a film of the insulator. The film was melted and quenched alone by the learned potential PET-MAD, with every mass set to 25 u, and four hydrogens on each face, which extra anions balance (two H₂O in an oxide). Restraints kept it within 21 Å, the anions apart, and each hydrogen on an anion near its face. That potential, with D3's dispersion, laid the sheet on the film and set the stack's height. Then r²SCAN+rVV10 relaxed its atoms for up to about eight steps at Γ, and r²SCAN at one other k-point lined up the sheet and the film's middle by the potentials at their atoms. The insulator's edges are medians over 6 cells of the glass alone, which PET-MAD quenched and r²SCAN relaxed. They are from PBE0 with 1/ε∞ of exact exchange, in one snapshot of PET-MAD's zero-point and 300 K vibrations. The sheet is cut from the 2H crystal, as r²SCAN+rVV10 relaxes that. Its edges are the free sheet's in HSE06, each moved as spin–orbit coupling moves r²SCAN's. The code is our DFT code, but for the crystal, the spin–orbit shifts and the glass's ε∞, which are VASP's.", "check_against_measurements": {"summary": "This method failed its check, against 20 barriers for holes by photoemission on MoS₂ and WS₂ of one or more layers. A change of insulator was 1.31 eV off (root mean square), where 0.5 was allowed and predicting no change gives 1.28. The values were 1.0 eV off, and the worst, one each of TiO₂ and ZnO, 2.5 eV. Three changes of channel on silica were 0.95 eV off, against 0.57. Six conduction edges by internal photoemission were from 0.4 eV too low to 1.4 eV too high. These figures are from before hydrogen was tethered to the anions in the melt. The channel's gap, which the barrier for electrons subtracts, is unchecked, as are the density, the permittivity and the bonds.", "properties": {}}, "caveats": ["The barriers rest on the dipoles of the film's faces, which the potential and the assumed amount of hydrogen set, and the standard errors leave that out. The potential feels no long-range field, and nothing keeps a film unpolarised. So a stack's barriers are for the film's middle, between faces whose own can differ by 2 eV. An insulator that is grown on a sheet may meet it quite differently, and its screening of the sheet's gap isn't included.", "A stack has a gap if r²SCAN gives it over 0.3 eV at its one k-point. The others are averaged in, and the mean is unsound if they are the majority.", "By our own rule, a cell is partly crystallised if its cations' strongest Bragg peak is over half a perfect crystal's. Glassy ones have 0.15 to 0.4 of it, and some lie between.", "The hybrid's gaps of these glasses can miss those of real films by about 2 eV either way. Silica's is 9.9 eV against a measured 8.9 (Afanas'ev and Stesmans, 2000).", "The quick quench leaves defects in some films, such as molecules of water, or silicon with under four anions."], "against_photoemission": "This very pair wasn't compared. In the check's ZrO₂ on monolayer MoS₂, the barrier for holes is 1.51 eV below one group's measured value. In the check's ZrO₂ on multilayer MoS₂, the barrier for holes is 0.23 eV above one group's measured value. Those two groups' measurements conflict by about 1.7 eV, once the calculated change with thickness is allowed for. This design may miss by another amount.", "this_stack": {"electron_barrier_ev": 1.981, "hole_barrier_ev": 1.45, "r2scan_gap_at_one_k_point_ev": 2.096}, "mean_of_all_stacks": {"electron_barrier_ev": 2.022, "hole_barrier_ev": 1.409, "percent_with_a_gap": 100.0}, "partly_crystallised": false, "strongest_bragg_peak_of_the_cations": 0.473, "closest_pair_across_without_hydrogen": {"atoms": "S–O", "angstrom": 2.93}, "hydrogens_on_no_anion": 0, "oxygens_with_two_or_more_hydrogens": 0, "quench_ps": 14.1, "structure_from_learned_potential": {"lattice_angstrom": [[11.0, 0.0, 0.0], [-5.5, 9.526, 0.0], [0.0, 0.0, 26.014]], "sites_fractional": [["Mo", 0.1636, 0.6648, 0.0589], ["S", 0.8319, 0.3333, 0.9998], ["S", 0.8312, 0.3319, 0.1193], ["Mo", 0.33, 0.9981, 0.0591], ["S", 0.997, 0.6656, 0.9997], ["S", 0.9986, 0.6663, 0.1193], ["Mo", 0.1637, 0.1656, 0.0597], ["S", 0.8309, 0.832, 0.9998], ["S", 0.8313, 0.8332, 0.1194], ["Mo", 0.3307, 0.499, 0.0595], ["S", 0.9981, 0.1659, 0.9996], ["S", 0.9972, 0.1657, 0.1192], ["Mo", 0.4974, 0.8318, 0.0591], ["S", 0.1644, 0.4984, 0.9995], ["S", 0.1642, 0.4996, 0.119], ["Mo", 0.4979, 0.3335, 0.0598], ["S", 0.1632, 0.999, 0.9997], ["S", 0.1643, 0.9991, 0.1193], ["Mo", 0.6646, 0.6662, 0.0599], ["S", 0.3308, 0.3324, 0.0], ["S", 0.3305, 0.3327, 0.1197], ["Mo", 0.8317, 0.999, 0.0592], ["S", 0.4979, 0.6648, 0.9997], ["S", 0.4971, 0.6661, 0.1193], ["Mo", 0.6655, 0.1657, 0.0591], ["S", 0.3306, 0.8318, 0.9992], ["S", 0.3298, 0.8311, 0.1186], ["Mo", 0.8317, 0.4992, 0.0599], ["S", 0.4981, 0.1665, 0.9996], ["S", 0.4982, 0.1661, 0.1182], ["Mo", 0.9971, 0.832, 0.0596], ["S", 0.6659, 0.5006, 0.0009], ["S", 0.6648, 0.4997, 0.1197], ["Mo", 0.998, 0.3322, 0.0594], ["S", 0.6651, 0.9987, 0.9993], ["S", 0.6647, 0.9987, 0.1188], ["O", 0.142, 0.35, 0.3751], ["O", 0.0647, 0.6682, 0.6301], ["O", 0.4018, 0.1547, 0.6955], ["Zr", 0.7149, 0.9886, 0.4855], ["Zr", 0.3659, 0.0962, 0.7656], ["Zr", 0.2297, 0.6989, 0.3601], ["Zr", 0.6805, 0.1425, 0.3815], ["O", 0.4697, 0.3946, 0.533], ["O", 0.6063, 0.781, 0.5256], ["Zr", 0.9991, 0.759, 0.786], ["O", 0.2893, 0.0147, 0.5469], ["O", 0.2403, 0.0604, 0.3084], ["O", 0.8529, 0.324, 0.7666], ["Zr", 0.3543, 0.4576, 0.3932], ["O", 0.6734, 0.0924, 0.6659], ["Zr", 0.0315, 0.1799, 0.5808], ["O", 0.6901, 0.4737, 0.6805], ["O", 0.9315, 0.8065, 0.578], ["O", 0.3779, 0.3297, 0.3406], ["O", 0.5847, 0.9803, 0.4313], ["Zr", 0.4523, 0.8437, 0.5769], ["O", 0.1991, 0.6879, 0.4382], ["Zr", 0.7303, 0.2015, 0.8254], ["Zr", 0.0192, 0.4826, 0.606], ["O", 0.7177, 0.9739, 0.7438], ["O", 0.3905, 0.5664, 0.4661], ["O", 0.2824, 0.2771, 0.439], ["Zr", 0.9705, 0.8598, 0.4227], ["O", 0.2346, 0.1952, 0.5944], ["O", 0.8107, 0.4696, 0.4782], ["Zr", 0.2625, 0.8996, 0.4746], ["O", 0.6168, 0.0423, 0.5523], ["O", 0.9728, 0.6708, 0.7165], ["Zr", 0.0102, 0.3088, 0.3106], ["O", 0.3135, 0.6261, 0.5801], ["O", 0.186, 0.9135, 0.7573], ["Zr", 0.0263, 0.1961, 0.431], ["O", 0.5595, 0.498, 0.7756], ["O", 0.2521, 0.3661, 0.706], ["Zr", 0.6046, 0.4321, 0.6067], ["Mg", 0.9552, 0.7674, 0.6492], ["Zr", 0.3158, 0.5189, 0.6521], ["O", 0.0042, 0.9355, 0.8279], ["O", 0.9027, 0.2785, 0.5632], ["Mg", 0.9994, 0.4807, 0.8181], ["Zr", 0.5724, 0.5868, 0.4937], ["Zr", 0.1824, 0.2884, 0.7725], ["O", 0.0533, 0.8161, 0.487], ["O", 0.7677, 0.0564, 0.8467], ["O", 0.4816, 0.6798, 0.7204], ["O", 0.6993, 0.7687, 0.8545], ["O", 0.4349, 0.2066, 0.2409], ["Mg", 0.9142, 0.371, 0.4933], ["O", 0.8701, 0.5837, 0.8259], ["Zr", 0.2323, 0.5873, 0.4975], ["Zr", 0.8674, 0.1667, 0.7053], ["O", 0.8588, 0.9618, 0.4467], ["Zr", 0.7121, 0.209, 0.6004], ["O", 0.0809, 0.0611, 0.3941], ["O", 0.6224, 0.0569, 0.3075], ["O", 0.4729, 0.9781, 0.2177], ["O", 0.7789, 0.7672, 0.6627], ["O", 0.8341, 0.1898, 0.4581], ["Zr", 0.2939, 0.2361, 0.2739], ["Zr", 0.3007, 0.2037, 0.5131], ["O", 0.3791, 0.8975, 0.6404], ["O", 0.6931, 0.6089, 0.561], ["O", 0.8937, 0.6924, 0.3772], ["O", 0.3561, 0.6232, 0.3595], ["Zr", 0.1971, 0.7855, 0.6931], ["O", 0.9497, 0.1099, 0.6526], ["O", 0.1371, 0.6706, 0.794], ["O", 0.4397, 0.7227, 0.8333], ["Zr", 0.7534, 0.5139, 0.4113], ["O", 0.3643, 0.8124, 0.5086], ["O", 0.0988, 0.3931, 0.4739], ["O", 0.3848, 0.8598, 0.741], ["Zr", 0.6342, 0.6138, 0.7104], ["O", 0.9818, 0.1414, 0.7659], ["O", 0.1919, 0.9053, 0.4015], ["O", 0.863, 0.3596, 0.874], ["Mg", 0.8432, 0.4579, 0.7116], ["Zr", 0.753, 0.8171, 0.5889], ["O", 0.1463, 0.9237, 0.6585], ["O", 0.4783, 0.1225, 0.3606], ["O", 0.096, 0.1578, 0.5082], ["O", 0.8709, 0.3043, 0.2622], ["O", 0.6065, 0.4342, 0.8853], ["O", 0.3706, 0.1103, 0.4594], ["O", 0.2743, 0.1884, 0.8015], ["O", 0.8011, 0.7483, 0.767], ["Zr", 0.3102, 0.6531, 0.7772], ["Zr", 0.6839, 0.5849, 0.8338], ["Zr", 0.3013, 0.1266, 0.3862], ["O", 0.1287, 0.2682, 0.265], ["Zr", 0.424, 0.0371, 0.2841], ["Zr", 0.8978, 0.6475, 0.5288], ["O", 0.533, 0.2237, 0.6017], ["O", 0.5373, 0.1361, 0.8069], ["O", 0.8857, 0.3442, 0.6634], ["Zr", 0.8145, 0.9299, 0.8069], ["O", 0.5631, 0.5031, 0.42], ["O", 0.8445, 0.0081, 0.5576], ["O", 0.8781, 0.1642, 0.3609], ["O", 0.7969, 0.4426, 0.5868], ["O", 0.0435, 0.5657, 0.5326], ["O", 0.0595, 0.5261, 0.3253], ["O", 0.1722, 0.4488, 0.8043], ["O", 0.747, 0.3485, 0.3805], ["O", 0.1372, 0.3845, 0.6126], ["O", 0.2222, 0.6077, 0.6939], ["Zr", 0.5464, 0.8903, 0.6963], ["O", 0.5771, 0.8164, 0.6282], ["O", 0.3009, 0.839, 0.308], ["Zr", 0.3097, 0.0751, 0.6238], ["O", 0.4995, 0.5197, 0.6433], ["O", 0.7867, 0.6888, 0.4704], ["H", 0.6789, 0.0441, 0.2824], ["H", 0.9881, 0.5385, 0.3089], ["H", 0.7885, 0.2968, 0.2469], ["H", 0.4965, 0.0476, 0.1913], ["H", 0.5295, 0.7494, 0.8497], ["H", 0.0952, 0.0213, 0.8261], ["H", 0.5548, 0.3887, 0.9157], ["H", 0.8331, 0.4138, 0.894]]}, "structure_after_r2scan": {"lattice_angstrom": [[11.0, 0.0, 0.0], [-5.5, 9.526, 0.0], [0.0, 0.0, 26.014]], "sites_fractional": [["Mo", 0.145, 0.6834, 0.0448], ["S", 0.8098, 0.3507, 0.987], ["S", 0.8115, 0.3496, 0.1057], ["Mo", 0.3112, 0.0161, 0.0451], ["S", 0.9771, 0.6826, 0.985], ["S", 0.9794, 0.6845, 0.1053], ["Mo", 0.1449, 0.1834, 0.0449], ["S", 0.8109, 0.8495, 0.9853], ["S", 0.8125, 0.8512, 0.1053], ["Mo", 0.3116, 0.5167, 0.0451], ["S", 0.9781, 0.1835, 0.9848], ["S", 0.9784, 0.1834, 0.1051], ["Mo", 0.478, 0.85, 0.0451], ["S", 0.1449, 0.5163, 0.9849], ["S", 0.1449, 0.5169, 0.1051], ["Mo", 0.4784, 0.3503, 0.0457], ["S", 0.1448, 0.0165, 0.9849], ["S", 0.1447, 0.0168, 0.1051], ["Mo", 0.6448, 0.684, 0.0459], ["S", 0.3125, 0.3503, 0.9852], ["S", 0.311, 0.3496, 0.1055], ["Mo", 0.8118, 0.017, 0.0449], ["S", 0.4788, 0.6833, 0.9853], ["S", 0.4773, 0.6836, 0.1055], ["Mo", 0.6441, 0.1823, 0.0456], ["S", 0.3115, 0.8499, 0.9849], ["S", 0.3112, 0.8494, 0.1053], ["Mo", 0.8111, 0.5176, 0.046], ["S", 0.4784, 0.1835, 0.9854], ["S", 0.4777, 0.1827, 0.1054], ["Mo", 0.9781, 0.8501, 0.045], ["S", 0.645, 0.5186, 0.9861], ["S", 0.6443, 0.517, 0.1062], ["Mo", 0.9783, 0.35, 0.0452], ["S", 0.6448, 0.0167, 0.985], ["S", 0.6453, 0.0157, 0.1053], ["O", 0.1498, 0.3467, 0.3793], ["O", 0.0705, 0.6661, 0.6317], ["O", 0.4021, 0.1419, 0.7], ["Zr", 0.7189, 0.9872, 0.4898], ["Zr", 0.3692, 0.0775, 0.7691], ["Zr", 0.2382, 0.7145, 0.3652], ["Zr", 0.6882, 0.1418, 0.3854], ["O", 0.4758, 0.3906, 0.5374], ["O", 0.6125, 0.7793, 0.5304], ["Zr", 0.0029, 0.7469, 0.7892], ["O", 0.2936, 0.012, 0.5505], ["O", 0.2506, 0.0631, 0.3127], ["O", 0.8547, 0.3109, 0.7729], ["Zr", 0.3605, 0.4608, 0.3982], ["O", 0.6766, 0.0883, 0.673], ["Zr", 0.0351, 0.1767, 0.5845], ["O", 0.6891, 0.4645, 0.6867], ["O", 0.9376, 0.804, 0.5824], ["O", 0.3865, 0.3309, 0.3463], ["O", 0.5888, 0.9788, 0.4354], ["Zr", 0.4599, 0.8373, 0.5811], ["O", 0.2023, 0.6833, 0.4443], ["Zr", 0.7328, 0.1999, 0.8337], ["Zr", 0.0174, 0.4747, 0.6119], ["O", 0.7253, 0.9577, 0.7464], ["O", 0.3956, 0.5634, 0.4715], ["O", 0.2902, 0.2775, 0.4433], ["Zr", 0.9708, 0.8564, 0.4287], ["O", 0.2386, 0.1921, 0.5984], ["O", 0.814, 0.4673, 0.4834], ["Zr", 0.2708, 0.8963, 0.4785], ["O", 0.622, 0.0383, 0.5574], ["O", 0.9765, 0.6591, 0.7195], ["Zr", 0.021, 0.3175, 0.3153], ["O", 0.3247, 0.6213, 0.5842], ["O", 0.184, 0.8998, 0.7587], ["Zr", 0.0328, 0.1948, 0.4344], ["O", 0.5563, 0.4925, 0.7818], ["O", 0.2521, 0.3547, 0.7086], ["Zr", 0.6094, 0.4284, 0.6108], ["Mg", 0.9578, 0.7598, 0.6535], ["Zr", 0.3183, 0.5114, 0.6561], ["O", 0.0057, 0.9219, 0.8318], ["O", 0.9031, 0.2736, 0.568], ["Mg", 0.0118, 0.4702, 0.8222], ["Zr", 0.5773, 0.5836, 0.4986], ["Zr", 0.1913, 0.2774, 0.776], ["O", 0.0604, 0.8132, 0.4904], ["O", 0.7645, 0.0459, 0.848], ["O", 0.4807, 0.6716, 0.7228], ["O", 0.7056, 0.752, 0.8603], ["O", 0.4426, 0.2136, 0.2449], ["Mg", 0.9172, 0.3666, 0.4977], ["O", 0.8707, 0.5634, 0.8256], ["Zr", 0.2351, 0.5827, 0.5024], ["Zr", 0.8719, 0.1584, 0.7116], ["O", 0.8613, 0.9592, 0.4497], ["Zr", 0.7143, 0.2021, 0.6066], ["O", 0.0917, 0.0555, 0.4012], ["O", 0.6319, 0.0557, 0.3113], ["O", 0.4909, 0.998, 0.2173], ["O", 0.7811, 0.7562, 0.6673], ["O", 0.8376, 0.187, 0.4618], ["Zr", 0.302, 0.2401, 0.2794], ["Zr", 0.3055, 0.2011, 0.5165], ["O", 0.3842, 0.8912, 0.6439], ["O", 0.6994, 0.606, 0.5655], ["O", 0.9028, 0.6905, 0.3826], ["O", 0.356, 0.6263, 0.367], ["Zr", 0.2007, 0.7784, 0.6946], ["O", 0.9516, 0.1058, 0.6564], ["O", 0.1433, 0.6637, 0.8003], ["O", 0.4476, 0.7169, 0.836], ["Zr", 0.7594, 0.5122, 0.4157], ["O", 0.3702, 0.8088, 0.5135], ["O", 0.1027, 0.3876, 0.4784], ["O", 0.3869, 0.8544, 0.7451], ["Zr", 0.6352, 0.6056, 0.7152], ["O", 0.9895, 0.1336, 0.7703], ["O", 0.2135, 0.8998, 0.403], ["O", 0.8907, 0.3527, 0.8794], ["Mg", 0.8398, 0.4456, 0.7193], ["Zr", 0.759, 0.8141, 0.5935], ["O", 0.1495, 0.9183, 0.6614], ["O", 0.4901, 0.1264, 0.3638], ["O", 0.1, 0.1534, 0.5121], ["O", 0.8808, 0.3074, 0.2661], ["O", 0.6348, 0.3885, 0.8794], ["O", 0.3769, 0.1083, 0.4633], ["O", 0.2777, 0.1718, 0.8052], ["O", 0.8018, 0.733, 0.7719], ["Zr", 0.315, 0.6472, 0.7806], ["Zr", 0.6891, 0.5678, 0.8378], ["Zr", 0.3118, 0.1276, 0.3902], ["O", 0.1399, 0.2769, 0.27], ["Zr", 0.4373, 0.0434, 0.2865], ["Zr", 0.9057, 0.6457, 0.5333], ["O", 0.5375, 0.2198, 0.6068], ["O", 0.5429, 0.1232, 0.8091], ["O", 0.8891, 0.338, 0.67], ["Zr", 0.8151, 0.9163, 0.8122], ["O", 0.5701, 0.5041, 0.4247], ["O", 0.8499, 0.0041, 0.5613], ["O", 0.8885, 0.1676, 0.3646], ["O", 0.8008, 0.4383, 0.5932], ["O", 0.0462, 0.5586, 0.5375], ["O", 0.067, 0.5333, 0.3335], ["O", 0.1835, 0.4416, 0.8064], ["O", 0.7582, 0.3497, 0.385], ["O", 0.1395, 0.3812, 0.6156], ["O", 0.2217, 0.5984, 0.6982], ["Zr", 0.5518, 0.8859, 0.701], ["O", 0.5885, 0.8173, 0.6332], ["O", 0.3142, 0.8441, 0.3084], ["Zr", 0.3123, 0.07, 0.627], ["O", 0.5022, 0.513, 0.6477], ["O", 0.7937, 0.6884, 0.4752], ["H", 0.6934, 0.0473, 0.2871], ["H", 0.9871, 0.542, 0.3231], ["H", 0.8014, 0.3007, 0.2482], ["H", 0.48, 0.0462, 0.1883], ["H", 0.5352, 0.7416, 0.8535], ["H", 0.0966, 0.0081, 0.8292], ["H", 0.5531, 0.3355, 0.9005], ["H", 0.8584, 0.401, 0.9019]]}, "definitions": "The barrier for holes is the channel's valence edge less the insulator's, and that for electrons is the insulator's conduction edge less the channel's. By our own rule, the glass's valence edge passes over one filled level for every 20 anions, which in oxides usually puts it 0.2 to 0.7 eV under the highest, and with nitrogen can put it further. Its conduction edge passes over up to as many empty levels that are spread over fewer than ten atoms.", "run_times": ["r²SCAN and HSE06 on the channel in our DFT code, 2 runs (3 to 12 atoms): 8 to 30 s each on 16 vCPUs (AMD EPYC, Intel Xeon).", "melt, quench and vibrations of the glass with PET-MAD, 6 runs (104 atoms): 2,527 to 2,628 s each on 4 vCPUs (AMD EPYC).", "r²SCAN relaxation of the glass in our DFT code, 6 runs (104 atoms): 164 to 568 s each on 16 vCPUs (AMD EPYC).", "levels of the glass in our DFT code, once with HSE06 and twice with dielectric-dependent PBE0, 6 runs (104 atoms): 197 to 679 s each on 16 vCPUs (AMD EPYC, Intel Xeon).", "melt and quench of the film with PET-MAD, 16 runs (125 atoms): 1,475 to 3,517 s each on 4 vCPUs (AMD EPYC).", "relaxation of the sheet on the film with PET-MAD and D3, 16 runs (161 atoms): 392 to 826 s each on 4 vCPUs (AMD EPYC).", "r²SCAN+rVV10 relaxation of the stack in our DFT code, 16 runs (161 atoms): 52 to 155 s each on 16 vCPUs (AMD EPYC, Intel Xeon)."]}